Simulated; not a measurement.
{"formula": "Y2MgCu2", "space_group": "P4/mbm", "property": "surface energy and work function", "of": {"face": "(1 1 0)", "termination": "half a plane of Mg, with Y at 0.85 Å beneath it as cut"}, "method": {"name": "r²SCAN on a slab", "program": "dft", "known_error": "In our r²SCAN tests, work functions were 0.2 eV too low on average and up to 0.7 (37 faces of 16 crystals), and five elements' mean surface energies within 21% of measurement; compounds' are untested."}, "notes": ["The slab was started in the crystal's magnetic order, and no other was tried at the face.", "The surface stress is rough: in our test on one face of a metal, it went from 0.8 to 1.9 N/m with the mesh and the thickness.", "The cut leaves half of one plane on each side, and a face that ends in a whole plane can have very different values.", "The cut breaks 20.0 Y–Mg (3.38 Å), 10.0 Mg–Cu (3.03 Å) and 10.0 Y–Cu (2.91 Å) bonds per nm², for the two new faces together.", "The slab is bare and stoichiometric. A learned potential (PET-OMat) chose its cut and starting positions, from which r²SCAN relaxed it. A reconstruction may have been missed, and no other thickness was tried."], "structure": {"cell": {"a": 7.625, "c": 3.71}, "sites": [["Y", "4g", 0.1712, 0.6712, 0], ["Mg", "2b", 0, 0, 0.5], ["Cu", "4h", 0.379, 0.879, 0.5]], "relaxed_in": "r²SCAN", "starting_structure": "a measured one from the Crystallography Open Database", "slab": {"atoms": 20, "thickness_A": 10.8, "surface_cell": {"a": 3.71, "b": 10.78, "gamma": 90.0}}}, "values": {"surface_energy_J_per_m2": 1.17, "work_function_eV": 3.46, "tensile_surface_stress_averaged_over_directions_N_per_m": 0.4, "outer_atoms_move_out_from_slab_middle_A": {"Mg": -0.27}}, "ground_state": {"method": "r²SCAN", "program": "dft", "energy_above_hull_meV_per_atom": 0, "magnetic_order": "none"}, "notes_on_the_results": {"notes": ["Another cut of this face gives 1.21 J/m², as the mean of its two sides."]}, "run_times": {"this_property": ["The learned potential PET-OMat, first guess at the structure, which DFT may not use (10 atoms): 10 s on 4 vCPUs (AMD EPYC).", "The learned potential PET-OMat, screening and relaxations of candidate slabs, 3 runs (at most 96 atoms): from 42 s (1 face) to 2.5 min (10 faces) on 16 vCPUs, summing to 4.0 min.", "r²SCAN relaxation in a fixed cell, 4 runs (spin-polarised, cell with vacuum): from 2.3 min to 2.7 min (both of those: 20 atoms, 40 k-points, 5 steps) on 16 vCPUs (AMD EPYC), summing to 10 min.", "r²SCAN single point, 7 runs (spin-polarised): from 63 s (10 atoms, 1,080 k-points) to 5.5 min (40 atoms, 48 k-points, cell with vacuum) on 16 vCPUs (AMD EPYC), summing to 21 min.", "Together these used 9.4 vCPU-hours.", "These runs were for 4 cuts of its faces together."]}}